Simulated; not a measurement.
{"film": "CuAl2", "face": "θ-CuAl₂(001)", "precursor": "[Cu(iPr-amd)]2", "co_reactants": ["Al(N(CH3)2)3", "H2"], "abbreviations": {"HiPr-amd": "N,N'-diisopropylacetamidine, C8H18N2", "iPr-amd": "N,N'-diisopropylacetamidinate, C8H17N2"}, "about": "A calculated cycle of thermal atomic layer deposition (ALD), in growth on one face of the film itself, so it says nothing of nucleation on another material. Its values are calculated, and use a measurement only where they say so. The precursor and the process may never have been tried, and volatility wasn't calculated. * marks an adsorbed species, (g) a gas and (s) a solid. Formulas show which atoms are joined, and no multiple bonds.", "caveat": "In rev-vdW-DF2's tests of this slab with Cl, CO and an adatom, a finer k-mesh than the energies' moved an energy of adsorption by up to 0.07 eV (5.8%), a wider cell (where the site was the same) by 0.02 eV (1.8%), and more held layers by 0.10 eV (8.0%), where the percentages are of those energies' mean size. The film is taken to be this form of the crystal, though it may grow in another, or be amorphous.", "series": ["Thermal ALD on θ-CuAl₂(001) with Al(N(CH3)2)3 and then H2, in which the metal's precursor changes", "Thermal ALD on θ-CuAl₂(001) from [Cu(iPr-amd)]2, in which the co-reactant changes", "Thermal ALD from [Cu(iPr-amd)]2 and Al(N(CH3)2)3 and then H2, in which the film or its face changes"], "conditions": "[Cu(iPr-amd)]2 at 10 Pa for 2 s, then Al(N(CH3)2)3 at 100 Pa for 10 s, then H2 at 100 Pa for 10 s, each followed by 5 s in vacuum. Single Cu(iPr-amd) units are in equilibrium with larger molecules, which are taken to land as such units with no barrier. Single Al(N(CH3)2)3 units are in equilibrium with larger molecules, which are taken to land as such units with no barrier.", "method": {"slab": "The slab was cut from the crystal at rev-vdW-DF2's lattice (a = 6.044, c = 4.870 Å), and is 7.1 Å thick, with its lowest 55% of atoms held and Al outermost. In rev-vdW-DF2 it had the lowest surface energy of 29 endings of 9 low-index faces that aren't polar, each in its smallest cell, at chemical potentials midway between those of the film's equilibria with its two neighbouring solids.", "dft": "Plane-wave PAW DFT in our DFT code. Each adsorbed fragment and each step was calculated alone on a slab about 11 to 14 Å wide. Learned potentials proposed poses and paths, and rev-vdW-DF2 gave the structures and the adsorbates' harmonic vibrations. r²SCAN+rVV10, optB88-vdW and RPBE are single points on those. optB88-vdW is close kin to rev-vdW-DF2, so their agreement shows little. RPBE has no dispersion, and can leave a molecule unbound on those structures, which acts as a false barrier to its landing, so its kinetics means little for bulky precursors.", "network": "The steps were listed by rule: the loss of each ligand, the scissions of small fragments, chosen transfers of H and of ligands, and the ways to volatile products. A step outside that list may be faster. A metal complex or silane that any of our cycles doses is taken only in the pose in which it lands, even where a step makes it on the face. Some have a form that is lower by 0.2 to about 2 eV, so such a step can be far too slow. A larger ligand breaks down only by the one or two routes that a rough search with the learned potential PET-MAD found easiest, and takes H in one order. That choice matters: for one Ru precursor, adding other cycles' carbon fragments cut the growth 7 to 600 times, and the precursor's own deposition thousands of times. The co-reactant by itself runs on all this cycle's steps, which depend on the precursor's ligands, so its own deposit, and whether growth counts as self-limited, can differ greatly between cycles on one face.", "rates": "Harmonic transition-state theory, on the adsorbates' own modes less a saddle's lowest, with those under 50 cm⁻¹ raised to that, and ideal gases with their full entropy. There's no tunnelling, and equivalent paths count once. Diffusion and a molecule's landing in its adsorbed state are assumed to have no barrier. An atom joins or leaves a solid, with no barrier, as a bare adatom. On a flat face a lone one usually lies well above the solid, so the last ligand may leave more easily at a real step or island. A metal atom can also do so with one of the face's O, as at a kink, and in a further run with one halogen. Either can give etching, which may or may not be real. Where DFT's layers of a compound film's own elements, or of Al or Zn, gather into islands, atoms also pass straight between those and the solids, which can speed etching as well as growth, though a step's values are a lone adatom's. Other atoms first have to leave theirs.", "simulation": "Our own mean-field rate equations, with 15 sites a nm² and nothing fitted to measurements, ran from the clean face for up to 100 cycles. Residues can go on building up for thousands, so even a growth that isn't marked as still changing may later fall, or stop. By-products never return, one with a metal, Si or B but no C or H leaves no faster than its vapour pressure in that functional allows (where it isn't also a reactant, and the calculated solids and 100 Pa of O2 can make it up; RPBE's is often many powers of ten above the others', and can give false etching), and the face keeps its structure. In a cycle, residues stay on top and block the face, and a solid that their chemical potentials favour is only noted. The precursor was also run by itself, on the steps that all its cycles on this face share, and once more with its metal's carbides, nitrides, oxides and phosphides free to grow and one atomic layer of the film within reach. Any carbon of its own can also become graphite, with no barrier, in a third such run, and in no other. In those three its own O, and its N except on a nitride, are crowded as its other fragments are. No other solid has a surface of its own, so the model can miss the growth of an oxide that ends a real window. The cycles ended sooner only where they repeated exactly, or were very slow to integrate. Any others are marked as still changing if their deposit varied by over 5% plus 0.005 atoms a nm² in the last 30, unless they swing. A swing's mean can depend on the time steps. The metal and each calculated compound of the film's two elements can grow, with no barrier to nucleation or to mixing, though a bare metal atom reaches a compound only through its pure solid, and one atomic layer of the earlier film can react in each cycle, or in the whole of a reactant's run by itself. Many windows rest on that depth. Bare foreign adatoms that are under 1e-20 a site name no solid, unless the face also holds islands of them, or bare carbon chains.", "crowding": "A fragment's binding weakens as in DFT's layers of it, or of one with the same two or more atoms other than H, and steeply beyond the densest, which a small cell can make too sharp for a large ligand. Any other, and NH3, is raised by the layer's spreading pressure times its van der Waals footprint, and if it's volatile by at most its binding. Any attraction in DFT's layers is left out, unless single atoms gather into islands. A gas with a calculated vapour pressure counts as volatile above 1e-4 Pa, a sharp switch that can itself start or stop the growth. Only this cycle's own layers lend their curves, so another cycle on this face may crowd the same fragment differently. A molecule that may lie on top of the layer takes almost no room, so one that evaporates slowly can pile up past a layer. A metal complex's saddle is raised as its reactants are, and any other by the mean of its two sides. There are no hydrogen bonds between unlike species, so NH3 and H2O are hindered too much. In 5678 of our rev-vdW-DF2 calculations of a fragment or a saddle in a layer of another, made after this rule was chosen, the mean rise was 0.52 eV, and 0.80 eV by this rule, whose mean error was 0.50 eV (77% of the rises' mean size). 40% of those layers were of O, CO, Cl or F, and 75% on pure metals. A full layer can jam, since a step's products need their whole size in it, which can give a false lack of growth. Growth can be very sensitive to those sizes: making one residue 7% smaller cut one cycle's a hundredfold, and giving fragments that differ only in H their own sizes, in place of one, moved some onsets by over 200 K, in several functionals alike. The model also assumes that H crowds only H, that bare metal atoms crowd only each other, that a co-reactant's own O, N, halogen, Si, B, Al or Zn species crowd only each other (but for O beside a halide or oxide precursor), and that all the rest crowd each other. In DFT's layers those groups do crowd each other. The assumption stands in for a real layer's defects and for reactions on top of it, so the groups' amounts can add up to more than a real face holds. One further run has a single group. Where a layer was calculated in two cells, and its lone fragment binds more strongly in the wider one than in the narrower, that gain is left out, as is any smaller repulsion."}, "checks_against_measurements": ["This model missed our pass mark against published processes (70% of each outcome right, and temperatures within 50 K, better than guessing their median and 75% in order). So did an earlier version, whose cases guided its changes. It ran at its own doses, on flat faces, and is fitted to no case, but wasn't built blind to any. Growth counted, self-limited or not, at any temperature that the paper tried, unless one foreign solid stayed favoured. The figures are rev-vdW-DF2's. Its new cases are too few for a pass. Of 6 processes that grew the metal, it grew it in 3, but all of those are just old cases with one more dose. In 6 that grew an oxide or a nitride, it grew no metal, but nothing else either. For 7 precursors, its temperatures of decomposition were a mean 219 K from the published ones (42% of the absolute temperature; +162 K with its sign), or 120 K (23%; +40 K) if their carbon can become graphite, against 85 K for guessing their median. Many of the published ones are only upper bounds, and one is disputed. On the old cases, which are no test of the changes, it grew the metal in 19 of the 24 that did (RPBE in 4, and rev-vdW-DF2 in 2 if every adsorbate crowds every other), and wrongly in 3 of the 11 that didn't. It was off by 78 K (16%; +58 K) in 18 lowest reported temperatures of growth, against 47 K for guessing, and by 267 K (50%; +255 K) in 8 of decomposition, or 126 K (24%; +37 K) with graphite, against 86 K. Temperatures outside 50 to 650 °C count as those ends, and without graphite 9 of the 15 precursors didn't decompose below 650 °C. Most of the processes that grew the metal burn the ligands of Ru, Rh or Ir, and none confirms the model's growth from a chloride, or of a silicide or an aluminide.", "Against the tabulated enthalpies of 26 whole reactions of 12 precursors (halides, carbonyls and RuO₄), for each molecule of precursor, the mean absolute error was 1.57 eV (47% of the mean size) in rev-vdW-DF2, 1.59 (47%) in r²SCAN+rVV10, 1.94 (57%) in optB88-vdW and 1.76 (52%) in RPBE. Every one was too far uphill in every method, so the methods' spread doesn't show this error. VASP repeated three of them in all but RPBE, and was a further 0.05 to 0.36 eV uphill (2% to 13% of the error). In rev-vdW-DF2, 93 differences between them of over 0.3 eV (5.1 on average) were 15% off, and 95% had the right sign. So rev-vdW-DF2 missed our pass mark (0.5 eV and 15%). For 3 that burn two precursors' ligands, the mean absolute error was 5.53 eV (8.9% of the mean size) in rev-vdW-DF2, 4.46 (7.1%) in r²SCAN+rVV10, 5.67 (9.1%) in optB88-vdW and 4.88 (7.8%) in RPBE. So rev-vdW-DF2 missed our pass mark (the same).", "Against 15 barriers of small molecules on Ru, Rh, Ir and NiAl, derived from measurements (three are those of functionals that match molecular beams, one of them RPBE), the mean absolute error was 0.41 eV (46% of the mean size) in rev-vdW-DF2, 0.50 (55%) in r²SCAN+rVV10, 0.35 (39%) in optB88-vdW and 0.16 (18%) in RPBE. On average rev-vdW-DF2 put the 7 from the gas 0.56 eV (77%) too low, the 5 splittings on the surface 0.29 eV (31%) too low and the 3 recombinations 0.28 eV (22%) too high. In rev-vdW-DF2, 29 differences between them of over 0.2 eV (0.87 on average) were 58% off, and 86% had the right sign. So rev-vdW-DF2 missed our pass mark (0.2 eV and 25%, with differences under 50% off and 85% right in sign). RPBE met it. Trends between faces are barely tested. No measured case had a halogen, a precursor or a large ligand, or was on Mo or a silicide.", "Against 9 binding energies of H, O and small molecules on Ru, Rh and Ir, derived from measurements, the mean absolute error was 0.33 eV (29% of the mean size) in rev-vdW-DF2, 0.49 (43%) in r²SCAN+rVV10, 0.33 (29%) in optB88-vdW and 0.29 (25%) in RPBE. In rev-vdW-DF2, all of them were too strong. RPBE's error is mostly that of NH₃ and two alkanes, which it binds too weakly or not at all. In rev-vdW-DF2, 7 differences between them of over 0.2 eV (0.61 on average) were 25% off, and 100% had the right sign. So rev-vdW-DF2 missed our pass mark (0.2 eV and 25%, with differences under 50% off and 85% right in sign). Trends between faces are barely tested. No measured case had a halogen, a precursor or a large ligand, or was on Mo or a compound."], "this_network": {"fragments": 85, "steps": {"with a saddle": 121, "with no saddle on their lowest proposed path": 1, "with an estimated top": 1}, "layers": 15}, "how_steps_are_given": "Each functional's list is the reaction energy and the barrier (electronic, in eV), and log10 of the rate constant per second at 200, 300 and 400 °C. All are for the bare face, and count from reactants that lie apart, so crowding changes them. A rate is the constant times each reactant's coverage, and a landing's is for one site at its dose's pressure. The bonds and the prefactor are rev-vdW-DF2's, and the prefactor goes with the electronic barrier at 300 °C. The lists of fastest steps rank only scissions, chosen transfers and desorption, and not additions or most other reverse steps, which may be faster.", "cycle": {"simulation": "rev-vdW-DF2's at 400 °C", "outcome": "self-limited growth, off the film's composition, with solid AlN favoured", "its last cycle's balance for each Cu atom, to two figures, without traces but with side reactions, which an endless supply of gas can make huge": "0.021 Cu3Al(s) + 0.5 [Cu(iPr-amd)]2(g) → Cu(s) + 1.1 CH3CCH(g) + 1.4 C2H2(g) + 2 HCN(g) + 3.9 H2(g)", "route": "One closed route along that cycle's net flows, for one unit of Cu. Others run beside it, so its net reaction needn't be the balance. On balance this route takes up no Al(N(CH3)2)3 and H2.", "net": {"reaction": "1/2 [Cu(iPr-amd)]2(g) → Cu(s) + 4/3 CH3CCH(g) + C2H2(g) + 2 HCN(g) + 23/6 H2(g)", "electronic energy, and free energy at 200, 300 and 400 °C with each gas at 1 bar, in eV": {"rev-vdW-DF2": [9.99, 3.26, 2.11, 0.96], "r²SCAN+rVV10": [10.73, 4.01, 2.86, 1.7], "optB88-vdW": [9.76, 3.03, 1.88, 0.73], "RPBE": [8.46, 1.74, 0.59, -0.57]}, "agreement": "The functionals agree on the sign at 300 °C, where they differ by up to 2.27 eV, or 122% of its mean size.", "by_other_methods": {"about": "Enthalpy at 298 K, partly from measurement. The gases and the solid's free atoms are in each method, in Gaussians, with rev-vdW-DF2's vibrations. The atoms condense by their elements' measured enthalpies of sublimation (CRC Handbook, 2000), and a compound forms from its elements in rev-vdW-DF2. It has no spin–orbit coupling, whose lowering of a heavy atom would put deposition further downhill. No rate or simulation uses it. Against the tabulated enthalpies of 12 reductions of gaseous halides and oxides by H₂, the mean absolute error was 0.46 eV (20% of the mean size) in ωB97M-V, 0.55 (23%) in ωB97M(2) and 0.35 (15%) in CCSD(T). So ωB97M-V missed our pass mark (0.5 eV and 15%). On the 26 reactions by which the slabs' methods were checked, the mean absolute error was 0.72 eV (21% of the mean size) in ωB97M-V, 0.85 (25%) in ωB97M(2) and 0.32 (9.4%) in CCSD(T). On the 3 that burn ligands, the mean absolute error was 1.68 eV (2.7% of the mean size) in ωB97M-V, 1.68 (2.7%) in ωB97M(2) and 0.32 (2.1%) in CCSD(T) (on the 1 that gave a value). No scored case had Rh or Ir.", "enthalpy_at_25_°C_eV": {"ωB97M-V": 8.74, "ωB97M(2)": 8.9}}}, "doses": [{"dose": "[Cu(iPr-amd)]2", "sum": "1/2 [Cu(iPr-amd)]2(g) → Cu(s) + 2/3 CH2C(CH2)N* + 4/3 CH3CCH(g) + C2H2(g) + 7/2 H2(g) + 4/3 N*", "steps": [{"step": "[Cu(iPr-amd)]2(g) → 2 Cu(iPr-amd)*", "times": "1/2", "rev-vdW-DF2": [-4.23, 0.0, 3.6, 3.6, 3.5], "r²SCAN+rVV10": [-4.42, 0.0, 3.6, 3.6, 3.5], "optB88-vdW": [-4.39, 0.0, 3.6, 3.6, 3.5], "RPBE": [-2.21, 0.0, 3.6, 3.6, 3.5]}, {"step": "Cu(iPr-amd)* → Cu* + iPr-amd*", "rev-vdW-DF2": [-0.09, 0.62, 5.9, 7.0, 7.8], "r²SCAN+rVV10": [-0.16, 0.74, 4.6, 6.0, 6.9], "optB88-vdW": [-0.16, 0.57, 6.4, 7.4, 8.2], "RPBE": [0.02, 0.77, 4.2, 5.7, 6.7], "bonds_at_the_saddle": "Cu–N 2.91 Å", "log10_prefactor": 12.5}, {"step": "iPr-amd* → CH3CH(CH3)NCCH3* + CH3CH(CH3)N*", "rev-vdW-DF2": [-1.0, 0.38, 9.0, 9.6, 10.0], "r²SCAN+rVV10": [-1.16, 0.38, 9.0, 9.6, 9.9], "optB88-vdW": [-1.08, 0.3, 9.9, 10.3, 10.6], "RPBE": [-0.88, 0.7, 5.6, 6.7, 7.5], "bonds_at_the_saddle": "C–N 1.96 Å", "log10_prefactor": 12.9}, {"step": "CH3CH(CH3)NCCH3* → CH3C(CH3)NCCH3* + H*", "rev-vdW-DF2": [0.41, 0.83, 5.3, 6.5, 7.5], "r²SCAN+rVV10": [0.4, 0.86, 5.0, 6.3, 7.3], "optB88-vdW": [0.38, 0.83, 5.3, 6.5, 7.5], "RPBE": [0.37, 0.93, 4.3, 5.7, 6.7], "bonds_at_the_saddle": "C–H 1.66 Å", "log10_prefactor": 13.9}, {"step": "CH3C(CH3)NCCH3* → CH3C(CH2)NCCH3* + H*", "rev-vdW-DF2": [0.13, 1.02, 3.5, 5.1, 6.2], "r²SCAN+rVV10": [0.24, 1.19, 1.6, 3.5, 4.9], "optB88-vdW": [0.05, 0.98, 4.0, 5.5, 6.5], "RPBE": [0.29, 1.14, 2.2, 4.0, 5.3], "bonds_at_the_saddle": "C–H 1.76 Å", "log10_prefactor": 14.0}, {"step": "CH3C(CH2)NCCH3* → CH3CNC(CH2)CH2* + H*", "rev-vdW-DF2": [0.21, 1.22, 1.8, 3.7, 5.1], "r²SCAN+rVV10": [0.34, 1.4, -0.2, 2.1, 3.8], "optB88-vdW": [0.14, 1.18, 2.2, 4.1, 5.4], "RPBE": [0.29, 1.32, 0.7, 2.9, 4.4], "bonds_at_the_saddle": "C–H 1.79 Å", "log10_prefactor": 14.5}, {"step": "CH3CNC(CH2)CH2* → CH2C(CH2)NCCH2* + H*", "rev-vdW-DF2": [0.28, 0.97, 3.9, 5.5, 6.6], "r²SCAN+rVV10": [0.21, 0.96, 4.0, 5.6, 6.7], "optB88-vdW": [0.16, 0.92, 4.5, 6.0, 7.0], "RPBE": [0.23, 1.02, 3.4, 5.1, 6.3], "bonds_at_the_saddle": "C–H 1.56 Å", "log10_prefactor": 14.1}, {"step": "CH2C(CH2)NCCH2* → CH2C(CH2)N* + CH2C*", "rev-vdW-DF2": [-0.61, 1.11, 1.9, 3.8, 5.2], "r²SCAN+rVV10": [-0.71, 1.37, -1.0, 1.4, 3.2], "optB88-vdW": [-0.7, 1.08, 2.1, 4.0, 5.4], "RPBE": [-0.63, 1.13, 1.6, 3.6, 5.0], "bonds_at_the_saddle": "C–N 2.14 Å", "log10_prefactor": 13.5}, {"step": "CH3CH(CH3)N* → CH3C(CH3)N* + H*", "rev-vdW-DF2": [0.84, 1.02, 3.5, 5.2, 6.4], "r²SCAN+rVV10": [0.99, 1.01, 3.6, 5.3, 6.4], "optB88-vdW": [0.78, 1.02, 3.5, 5.1, 6.3], "RPBE": [0.93, 1.08, 2.9, 4.6, 5.9], "bonds_at_the_saddle": "C–H 1.85 Å", "log10_prefactor": 14.1}, {"step": "CH3C(CH3)N* → CH3C(CH2)N* + H*", "rev-vdW-DF2": [0.19, 0.97, 4.6, 6.2, 7.3], "r²SCAN+rVV10": [0.13, 1.07, 3.5, 5.3, 6.5], "optB88-vdW": [0.16, 0.98, 4.5, 6.1, 7.2], "RPBE": [0.19, 0.93, 5.1, 6.5, 7.6], "bonds_at_the_saddle": "C–H 1.51 Å", "log10_prefactor": 14.7}, {"step": "CH3C(CH2)N* → CH2C(CH2)N* + H*", "rev-vdW-DF2": [-0.14, 1.12, 2.2, 4.0, 5.3], "r²SCAN+rVV10": [-0.02, 1.37, -0.4, 1.8, 3.4], "optB88-vdW": [-0.3, 1.01, 3.4, 4.9, 6.1], "RPBE": [-0.09, 1.13, 2.1, 3.9, 5.2], "bonds_at_the_saddle": "C–H 1.76 Å", "log10_prefactor": 13.8}, {"step": "CH2C(CH2)N* → CH2C(CH)N* + H*", "times": "4/3", "rev-vdW-DF2": [1.1, 1.97, -6.0, -2.6, -0.3], "r²SCAN+rVV10": [1.25, 2.06, -6.9, -3.4, -0.9], "optB88-vdW": [1.02, 1.98, -6.1, -2.7, -0.4], "RPBE": [1.09, 2.09, -7.2, -3.6, -1.1], "bonds_at_the_saddle": "C–H 1.77 Å", "log10_prefactor": 14.7}, {"step": "CH2C(CH)N* → CH2CCH* + N*", "times": "4/3", "rev-vdW-DF2": [-0.63, 1.37, -0.3, 2.2, 3.9], "r²SCAN+rVV10": [-0.68, 1.49, -1.6, 1.1, 3.0], "optB88-vdW": [-0.69, 1.35, -0.1, 2.3, 4.0], "RPBE": [-0.62, 1.37, -0.3, 2.2, 3.9], "bonds_at_the_saddle": "C–N 2.07 Å", "log10_prefactor": 14.2}, {"step": "Cu* → Cu(s)", "reaction_energy_eV": {"rev-vdW-DF2": -0.4, "r²SCAN+rVV10": -0.4, "optB88-vdW": -0.36, "RPBE": -0.32}}, {"step": "CH2CCH* + H* → CH3CCH*", "times": "4/3", "rev-vdW-DF2": [-0.21, 0.93, 3.4, 5.1, 6.3], "r²SCAN+rVV10": [-0.37, 0.97, 2.9, 4.7, 5.9], "optB88-vdW": [-0.11, 1.0, 2.6, 4.5, 5.8], "RPBE": [-0.32, 0.93, 3.4, 5.1, 6.3], "bonds_at_the_saddle": "C–H 1.70 Å", "log10_prefactor": 13.2}, {"step": "CH3CCH* → CH3CCH(g)", "times": "4/3", "rev-vdW-DF2": [2.21, 2.21, -5.9, -1.9, 0.8], "r²SCAN+rVV10": [2.45, 2.45, -8.5, -4.1, -1.0], "optB88-vdW": [2.25, 2.25, -6.3, -2.3, 0.6], "RPBE": [1.58, 1.58, 0.8, 3.6, 5.5], "log10_prefactor": 17.5}, {"step": "CH2C* + H* → CH2CH*", "rev-vdW-DF2": [-0.88, 0.35, 9.3, 9.9, 10.3], "r²SCAN+rVV10": [-0.95, 0.4, 8.9, 9.5, 10.0], "optB88-vdW": [-0.83, 0.39, 8.9, 9.6, 10.0], "RPBE": [-0.86, 0.4, 8.8, 9.5, 10.0], "bonds_at_the_saddle": "C–H 1.71 Å", "log10_prefactor": 13.0}, {"step": "CH2CH* → C2H2* + H*", "rev-vdW-DF2": [0.85, 1.22, 1.7, 3.7, 5.2], "r²SCAN+rVV10": [0.89, 1.33, 0.5, 2.7, 4.3], "optB88-vdW": [0.81, 1.17, 2.2, 4.2, 5.6], "RPBE": [0.85, 1.26, 1.3, 3.4, 4.9], "bonds_at_the_saddle": "C–H 1.82 Å", "log10_prefactor": 14.4}, {"step": "C2H2* → C2H2(g)", "rev-vdW-DF2": [2.22, 2.22, -6.4, -2.4, 0.4], "r²SCAN+rVV10": [2.47, 2.47, -9.0, -4.6, -1.4], "optB88-vdW": [2.25, 2.25, -6.7, -2.6, 0.3], "RPBE": [1.73, 1.73, -1.2, 1.9, 4.1], "log10_prefactor": 17.2}, {"step": "2 H* → H2*", "times": "7/2", "rev-vdW-DF2": [0.13, 0.76, 5.3, 6.6, 7.6], "r²SCAN+rVV10": [0.1, 0.66, 6.5, 7.6, 8.4], "optB88-vdW": [0.22, 0.9, 3.9, 5.5, 6.6], "RPBE": [0.07, 0.81, 4.8, 6.2, 7.2], "bonds_at_the_saddle": "H–H 1.10 Å", "log10_prefactor": 13.3}, {"step": "H2* → H2(g)", "times": "7/2", "rev-vdW-DF2": [0.05, 0.05, 11.3, 11.2, 11.2], "r²SCAN+rVV10": [0.05, 0.05, 11.3, 11.3, 11.2], "optB88-vdW": [0.06, 0.06, 11.2, 11.1, 11.1], "RPBE": [-0.01, 0.0, 12.0, 11.8, 11.6], "log10_prefactor": 11.7}]}, {"dose": "Al(N(CH3)2)3", "sum": "2/3 CH2C(CH2)N* → 2/3 CH2C(CH)N* + 1/3 H2(g)", "steps": [{"step": "CH2C(CH2)N* → CH2C(CH)N* + H*", "times": "2/3", "values": "as above"}, {"step": "2 H* → H2*", "times": "1/3", "values": "as above"}, {"step": "H2* → H2(g)", "times": "1/3", "values": "as above"}]}, {"dose": "H2", "sum": "2/3 CH2C(CH)N* + 4/3 N* → 2 HCN(g)", "steps": [{"step": "CH2C(CH)N* → CH2CCH* + N*", "times": "2/3", "values": "as above"}, {"step": "CH2CCH* → CH2C* + CH*", "times": "2/3", "rev-vdW-DF2": [0.12, 1.81, -4.9, -1.5, 0.8], "r²SCAN+rVV10": [0.0, 1.93, -6.1, -2.6, -0.1], "optB88-vdW": [0.07, 1.77, -4.4, -1.1, 1.1], "RPBE": [0.05, 1.73, -4.0, -0.8, 1.4], "bonds_at_the_saddle": "C–C 2.25 Å", "log10_prefactor": 14.4}, {"step": "CH2CH* → C2H2* + H*", "times": "2/3", "values": "as above"}, {"step": "C2H2* → 2 CH*", "times": "2/3", "rev-vdW-DF2": [-0.8, 1.23, 0.5, 2.6, 4.2], "r²SCAN+rVV10": [-0.84, 1.29, -0.2, 2.1, 3.7], "optB88-vdW": [-0.92, 1.19, 0.9, 3.0, 4.5], "RPBE": [-0.84, 1.34, -0.7, 1.7, 3.4], "bonds_at_the_saddle": "C–C 2.19 Å", "log10_prefactor": 13.4}, {"step": "CH2C* + H* → CH2CH*", "times": "2/3", "values": "as above"}, {"step": "CH* + H* → CH2*", "times": "2", "rev-vdW-DF2": [-0.39, 0.99, 3.2, 5.0, 6.2], "r²SCAN+rVV10": [-0.57, 1.03, 2.7, 4.6, 5.9], "optB88-vdW": [-0.3, 1.08, 2.2, 4.2, 5.5], "RPBE": [-0.38, 1.04, 2.6, 4.5, 5.8], "bonds_at_the_saddle": "C–H 1.60 Å", "log10_prefactor": 13.6}, {"step": "CH2* + N* → CH2N*", "times": "2", "rev-vdW-DF2": [0.92, 2.01, -8.0, -4.2, -1.6], "r²SCAN+rVV10": [1.1, 2.32, -11.3, -6.9, -3.9], "optB88-vdW": [1.01, 2.03, -8.1, -4.4, -1.7], "RPBE": [0.92, 2.02, -8.0, -4.3, -1.6], "bonds_at_the_saddle": "C–N 2.20 Å", "log10_prefactor": 13.5}, {"step": "CH2N* → HCN* + H*", "times": "2", "rev-vdW-DF2": [0.9, 1.29, 1.1, 3.3, 4.8], "r²SCAN+rVV10": [1.16, 1.4, -0.1, 2.3, 3.9], "optB88-vdW": [0.76, 1.21, 2.0, 4.0, 5.4], "RPBE": [0.92, 1.33, 0.7, 2.9, 4.5], "bonds_at_the_saddle": "C–H 1.96 Å", "log10_prefactor": 14.6}, {"step": "HCN* → HCN(g)", "times": "2", "rev-vdW-DF2": [1.7, 1.7, -0.6, 2.5, 4.6], "r²SCAN+rVV10": [1.72, 1.72, -0.8, 2.4, 4.5], "optB88-vdW": [1.85, 1.85, -2.2, 1.2, 3.5], "RPBE": [1.1, 1.1, 5.8, 7.8, 9.2], "log10_prefactor": 17.5}]}]}, "competing_reactions": {"fastest_steps_of_each_reactant_and_ligand": {"Cu(iPr-amd)*": [{"step": "Cu(iPr-amd)* → Cu* + iPr-amd*", "values": "as above"}, {"step": "Cu(iPr-amd)* + H* → Cu* + HiPr-amd*", "note": "Its top is the highest of several saddles.", "rev-vdW-DF2": [0.07, 1.39, -1.6, 1.0, 2.8], "r²SCAN+rVV10": [-0.15, 1.38, -1.5, 1.0, 2.8], "optB88-vdW": [0.08, 1.51, -2.9, -0.1, 1.8], "RPBE": [0.6, 1.48, -2.5, 0.2, 2.1], "bonds_at_the_saddle": "Cu–N 2.03 Å, N–H 1.39 Å", "log10_prefactor": 13.2}, {"step": "Cu(iPr-amd)* → Cu(CH3CH(CH2)NC(CH3)NCH(CH3)CH3)* + H*", "rev-vdW-DF2": [0.21, 1.45, -1.5, 0.9, 2.6], "r²SCAN+rVV10": [0.29, 1.47, -1.6, 0.8, 2.5], "optB88-vdW": [0.12, 1.51, -2.1, 0.4, 2.2], "RPBE": [0.29, 1.59, -3.0, -0.3, 1.5], "bonds_at_the_saddle": "C–H 1.51 Å", "log10_prefactor": 13.7}, {"step": "Cu(iPr-amd)* → Cu(iPr-amd)(g)", "rev-vdW-DF2": [4.31, 4.31, -25.3, -17.5, -12.0], "r²SCAN+rVV10": [4.68, 4.68, -29.1, -20.6, -14.7], "optB88-vdW": [4.43, 4.43, -26.5, -18.5, -12.9], "RPBE": [2.87, 2.87, -9.9, -4.8, -1.2], "log10_prefactor": 20.5}], "Al(N(CH3)2)3*": [{"step": "Al(N(CH3)2)3* → Al(N(CH3)2)2* + N(CH3)2*", "rev-vdW-DF2": [0.05, 0.87, 4.4, 6.0, 7.1], "r²SCAN+rVV10": [0.07, 1.09, 2.0, 4.0, 5.4], "optB88-vdW": [0.06, 0.84, 4.7, 6.2, 7.3], "RPBE": [0.04, 0.59, 7.3, 8.4, 9.1], "bonds_at_the_saddle": "Al–N 3.19 Å", "log10_prefactor": 13.6}, {"step": "Al(N(CH3)2)3* → Al(N(CH3)2)3(g)", "rev-vdW-DF2": [2.69, 2.69, -8.6, -3.8, -0.4], "r²SCAN+rVV10": [2.92, 2.92, -11.1, -5.8, -2.2], "optB88-vdW": [2.8, 2.8, -9.8, -4.7, -1.2], "RPBE": [1.07, 1.07, 8.6, 10.4, 11.7], "log10_prefactor": 19.8}], "H2*": [{"step": "H2* → H2(g)", "values": "as above"}, {"step": "H2* → 2 H*", "rev-vdW-DF2": [-0.13, 0.63, 3.9, 4.9, 5.5], "r²SCAN+rVV10": [-0.1, 0.56, 4.7, 5.5, 6.0], "optB88-vdW": [-0.22, 0.68, 3.5, 4.5, 5.2], "RPBE": [-0.07, 0.73, 2.8, 4.0, 4.7], "bonds_at_the_saddle": "H–H 1.10 Å", "log10_prefactor": 10.4}], "iPr-amd*": [{"step": "iPr-amd* → CH3CH(CH3)NCCH3* + CH3CH(CH3)N*", "values": "as above"}, {"step": "iPr-amd* → CH3CH(CH2)NC(CH3)NCH(CH3)CH3* + H*", "rev-vdW-DF2": [0.22, 1.39, -0.7, 1.6, 3.2], "r²SCAN+rVV10": [0.3, 1.4, -0.8, 1.5, 3.1], "optB88-vdW": [0.13, 1.44, -1.3, 1.1, 2.8], "RPBE": [0.27, 1.53, -2.2, 0.3, 2.1], "bonds_at_the_saddle": "C–H 1.56 Å", "log10_prefactor": 13.8}], "N(CH3)2*": [{"step": "N(CH3)2* → CH3NCH2* + H*", "rev-vdW-DF2": [-0.22, 0.96, 4.2, 5.8, 6.9], "r²SCAN+rVV10": [-0.14, 1.19, 1.7, 3.7, 5.1], "optB88-vdW": [-0.31, 0.91, 4.7, 6.2, 7.3], "RPBE": [-0.16, 0.89, 5.0, 6.4, 7.4], "bonds_at_the_saddle": "C–H 1.99 Å", "log10_prefactor": 14.2}]}, "the_precursor_alone": {"about": "One dose and purge of the precursor on the clean face at 400 °C, in rev-vdW-DF2's simulation.", "gases_given_off_less_taken_up_per_nm2": {"H2(g)": 13, "CH3CCH(g)": 7.6, "C2H2(g)": 2.9, "[Cu(iPr-amd)]2(g)": -2.6, "CH3CH(CH3)NCHCH3(g)": 2.3, "C2H4(g)": 0.0063}, "left_on_each_nm2": {"N*": 8.1, "CH*": 1.0, "Al*": 0.94, "C*": 0.33, "Cu*": 0.14, "CH2C(CH2)N*": 0.088}, "one_of_its_routes": "2 CuAl2(s) + [Cu(iPr-amd)]2(g) → 4 CuAl(s) + 2 CH3CH(CH3)NCHCH3(g) + 2 CH3CCH(g) + 2 H2(g) + 2 N*", "steps": [{"step": "[Cu(iPr-amd)]2(g) → 2 Cu(iPr-amd)*", "values": "as above"}, {"step": "Cu(iPr-amd)* → Cu* + iPr-amd*", "times": "2", "values": "as above"}, {"step": "iPr-amd* → CH3CH(CH3)NCCH3* + CH3CH(CH3)N*", "times": "2", "values": "as above"}, {"step": "CH3CH(CH3)N* → CH3C(CH3)N* + H*", "times": "2", "values": "as above"}, {"step": "CH3C(CH3)N* → CH3C(CH2)N* + H*", "times": "2", "values": "as above"}, {"step": "CH3C(CH2)N* → CH2C(CH2)N* + H*", "times": "2", "values": "as above"}, {"step": "CH2C(CH2)N* → CH2C(CH)N* + H*", "times": "2", "values": "as above"}, {"step": "CH3CH(CH3)NCCH3* + H* → CH3CH(CH3)NCHCH3*", "times": "2", "rev-vdW-DF2": [-0.77, 0.34, 9.2, 9.9, 10.4], "r²SCAN+rVV10": [-0.97, 0.19, 10.8, 11.2, 11.5], "optB88-vdW": [-0.7, 0.39, 8.7, 9.5, 10.0], "RPBE": [-0.62, 0.35, 9.1, 9.8, 10.3], "bonds_at_the_saddle": "C–H 1.74 Å", "log10_prefactor": 12.9}, {"step": "CH3CH(CH3)NCHCH3* → CH3CH(CH3)NCHCH3(g)", "times": "2", "rev-vdW-DF2": [2.15, 2.15, -3.4, 0.5, 3.2], "r²SCAN+rVV10": [2.39, 2.39, -5.9, -1.6, 1.4], "optB88-vdW": [2.25, 2.25, -4.5, -0.4, 2.4], "RPBE": [0.86, 0.86, 10.4, 11.9, 12.9], "log10_prefactor": 19.4}, {"step": "CH2C(CH)N* → CH2CCH* + N*", "times": "2", "values": "as above"}, {"step": "CH2CCH* + H* → CH3CCH*", "times": "2", "values": "as above"}, {"step": "CH3CCH* → CH3CCH(g)", "times": "2", "values": "as above"}, {"step": "2 H* → H2*", "times": "2", "values": "as above"}, {"step": "H2* → H2(g)", "times": "2", "values": "as above"}, {"step": "Cu* → Cu(s)", "times": "2", "values": "as above"}, {"step": "CuAl2(s) → CuAl(s) + Al*", "times": "2", "reaction_energy_eV": {"rev-vdW-DF2": 0.12, "r²SCAN+rVV10": 0.16, "optB88-vdW": 0.06, "RPBE": 0.08}}, {"step": "Cu(s) + Al* → CuAl(s)", "times": "2", "reaction_energy_eV": {"rev-vdW-DF2": -0.51, "r²SCAN+rVV10": -0.64, "optB88-vdW": -0.46, "RPBE": -0.46}}]}, "by_thermodynamics": {"about": "Each reactant's most favourable overall reaction by itself or with the film, whatever its rate, among the calculated solids and this network's gases, by rev-vdW-DF2's free energy at 300 °C.", "[Cu(iPr-amd)]2": {"reaction": "82/3 CuAl2(s) + [Cu(iPr-amd)]2(g) → 16/3 Al4C3(s) + 88/3 CuAl(s) + 4 AlN(s) + 17 H2(g)", "electronic energy, and free energy at 200, 300 and 400 °C with each gas at 1 bar, in eV": {"rev-vdW-DF2": [-14.04, -25.14, -26.61, -28.1], "r²SCAN+rVV10": [-17.19, -28.29, -29.75, -31.24], "optB88-vdW": [-18.0, -29.1, -30.56, -32.05], "RPBE": [-6.79, -17.88, -19.35, -20.84]}, "agreement": "The functionals agree on the sign at 300 °C, where they differ by up to 11.21 eV, or 42% of its mean size."}, "Al(N(CH3)2)3": {"reaction": "20 CuAl2(s) + [Al(N(CH3)2)3]2(g) → 4 Al4C3(s) + 20 CuAl(s) + 6 AlN(s) + 18 H2(g)", "electronic energy, and free energy at 200, 300 and 400 °C with each gas at 1 bar, in eV": {"rev-vdW-DF2": [-13.67, -25.61, -27.24, -28.9], "r²SCAN+rVV10": [-15.95, -27.9, -29.53, -31.19], "optB88-vdW": [-16.88, -28.82, -30.45, -32.11], "RPBE": [-7.73, -19.67, -21.3, -22.96]}, "agreement": "The functionals agree on the sign at 300 °C, where they differ by up to 9.15 eV, or 34% of its mean size."}, "H2": "none"}, "decomposition_in_the_gas": {"method": "Single points in Gaussian bases in our DFT code, on PBE0-D3(BJ) structures, for the single steps that a search with the learned potential OrbMol-v2 found likeliest. Saddles have transition-state theory's rates, and bonds that break without one a ceiling, from rejoining at every collision. The rates are for 10 Pa of the vapour in 100 Pa of N2, and are forward ones alone, so less is lost where the products rejoin. Surfaces, chains and routes of several steps aren't counted, and can be far faster. Against 5 measured rates of silanes' and aluminium alkyls' eliminations at high pressure, the rates were off by a mean factor of 18.1 in ωB97M-V, 19.8 in PBE0-D3(BJ) and 86.0 in r²SCAN-D4. As free-energy barriers, in ωB97M-V, 8 differences between them of over 0.2 eV (0.68 on average) were 29% off, and 100% had the right sign. So ωB97M-V missed our pass mark (tenfold, with differences under 50% off and 85% right in sign). No transition metal's rate was checked, nor the slowing at low pressure. These rates aren't in the simulation.", "[Cu(iPr-amd)]2": {"fastest_at_400_°C": "Cu(iPr-amd) → CuH + CH3CH(CH3)NC(CH3)NC(CH3)CH3", "doubts": ["These are the rates of the route through single Cu(iPr-amd) alone, and neither the vapour's rate nor a ceiling on it: at 300 °C it's mostly oligomers, which may decompose far faster by themselves."], "log10 of the calculated channels' forward rate per second at 200, 300 and 400 °C": {"ωB97M-V": [-9.6, -4.2, -0.9], "PBE0-D3(BJ)": [-11.1, -5.0, -1.5], "r²SCAN-D4": [-12.3, -6.6, -3.1], "ωB97M(2)": [-13.4, -6.9, -2.8]}, "notes_on_the_results": {"doubts": ["The splitting of Cu2(iPr-amd)2 isn't counted as decomposition. In ωB97M-V, under 0.1% of the formula units in 10 Pa are single Cu(iPr-amd) at 100 °C, and under 0.1% at 400 °C. The total lacks their reactions with each other, and the oligomers' own channels."]}}, "Al(N(CH3)2)3": {"fastest_at_400_°C": "Al(N(CH3)2)3 → AlH(N(CH3)2)2 + CH3NCH2", "doubts": ["These are the rates of the route through single Al(N(CH3)2)3 alone, and neither the vapour's rate nor a ceiling on it: at 300 °C it's mostly oligomers, which may decompose far faster by themselves.", "Some of these results are doubtful; see the notes after them."], "log10 of the calculated channels' forward rate per second at 200, 300 and 400 °C": {"ωB97M-V": [-10.5, -5.0, -1.2], "PBE0-D3(BJ)": [-9.6, -4.3, -0.5], "r²SCAN-D4": [-8.3, -3.2, 0.4], "ωB97M(2)": [-10.5, -5.0, -1.2], "CCSD(T)": [-10.8, -5.3, -1.4]}, "notes_on_the_results": {"doubts": ["The splitting of Al2(N(CH3)2)6 isn't counted as decomposition. In ωB97M-V, under 0.1% of the formula units in 10 Pa are single Al(N(CH3)2)3 at 100 °C, and 16.8% at 400 °C. The total lacks their reactions with each other, and the oligomers' own channels."]}}, "H2": {"fastest_at_400_°C": "H2 → 2 H", "log10 of a ceiling on the calculated channels' forward rate per second at 200, 300 and 400 °C": {"ωB97M-V": [-39.8, -31.6, -25.8], "PBE0-D3(BJ)": [-38.0, -30.1, -24.5], "r²SCAN-D4": [-39.4, -31.3, -25.6], "ωB97M(2)": [-39.8, -31.6, -25.8], "CCSD(T)": [-40.2, -31.9, -26.1]}}}}, "simulated_growth": {"about": "Simulated every 25 °C. Growth is the metal's atoms a nm² in the last cycle, and counts from 0.15. It's unlimited, as in chemical vapour deposition, if it's over 30 or if a dose of the precursor by itself still deposits over a quarter as much after 200 to 1,900 s of it, on the shared steps, which lack any traps or routes that this cycle's add. That deposit may then still be changing, by tenfold or more. What one reactant deposits otherwise is named at about that share, and etching is a net loss of the metal. Such rates assume an endless supply of gas. Self-limited growth needn't be saturated, since the cycle may clear the residues that stop a reactant by itself. A window is where growth is self-limited, the metal's share of the deposit is within 9 at.% of the film's, the precursor doesn't go on depositing with its residues, and no foreign solid is named. One is named only if it's favoured at the end of every dose (in unlimited growth, of the precursor's), among the elements and the incomplete set of compounds, nearly all binary, that were calculated. The face also has to hold over one atom a nm² of each of its foreign elements, even if only in whole ligands, so a solid may be favoured within a window too. Of several, the one that gains most for each of its atoms is named, though another may be more stable. Where the cycles swing, and no solid passes that test in all of them, one that passes it in over half of them is named. Wherever growth passed those tests as self-limited, up to five cycles were also run with the precursor's dose 100 times as long, and likewise with that of any co-reactant with Al or Zn. The precursor's part of a deposit is its metal, and that co-reactant's is all the rest. Unless that part was then under 4.5 atoms a nm², or under 7.5 times the usual growth, whole runs followed with the dose 10 and 100 times as long, and one that swings gives its mean. A rise from one length to the next is steep if each usual dose's length adds over 0.15 atoms a nm², and over a quarter of the usual growth. Growth doesn't count as self-limited where that part passes 45 atoms a nm² (80 for the precursor on a metal, with a co-reactant of Si or B, or with one of Al or Zn where the precursor alone deposits under 0.15) with or after a steep rise, even if it then levels off. Where the hundredfold dose gave under 45, but over 13.5 and over 22.5 times the usual growth, a dose 1,000 times as long was run too, which counts only if its own rise is steep. All those runs start from the clean face, which a longer dose can poison sooner, so a rise can be missed. The amounts are given up to 400 °C, and not for the further runs. All four functionals put every checked deposition from a halide, a carbonyl or RuO4 too far uphill, by about half of its enthalpy's mean size, so a lack of growth, or etching, may be false even where they agree.", "doubt": "At 550 to 600 °C in rev-vdW-DF2; 625 to 650 °C in r²SCAN+rVV10; 575 to 625 °C in optB88-vdW; 550 to 600 °C in RPBE the deposit rises in step with the precursor's dose, though the precursor alone deposits almost nothing. That run has only the shared steps, and may crowd the precursor's own O, N or Si differently, so either result may be false. As the precursor lands, a ligand already lets go of much of its hold on the metal, so its binding includes that, and its first barriers aren't those of the whole molecule. Whether a search finds such a form is partly chance, and can make similar precursors' binding differ by over 2 eV. The precursor's carbon has no sink in the model's main runs, so any that stays shuts the face, and limits the growth by assumption. A lack of deposition by the precursor alone, or a window's upper end, is therefore no sign that it's stable. In the other limit, if its carbon can also become graphite with no barrier, which may be too easy, the precursor alone still stops up to 650 °C in rev-vdW-DF2. Other residues, or fragments that don't reach bare C, can still shut the face, so that is no sign of stability either. At 200 °C in rev-vdW-DF2; 200 °C in optB88-vdW the cycles don't settle, but swing, and their mean is given. Such swings need the model's uniform layer, and may not be real. Near or below the simulated amounts of Cu*, CH* and N*, DFT's layers rebuild the face or react, so their saturation is unsure, and a real face may go on reacting.", "rev-vdW-DF2": {"outcomes": {"50 to 100 °C": "no growth of CuAl2, with solid AlN favoured", "125 °C": "no growth of CuAl2, with solid C favoured", "150 °C": "no growth of CuAl2, with solid C favoured; the co-reactant by itself, from the clean face, goes on depositing its own metal", "200 °C": "self-limited growth, off the film's composition, with solid C favoured", "225 to 375 °C": "no growth of CuAl2, with solid AlN favoured", "400 to 425 °C": "self-limited growth, off the film's composition, with solid AlN favoured", "450 to 525 °C": "self-limited growth, off the film's composition, with solid C favoured", "550 to 600 °C": "growth, off the film's composition, with solid C favoured; the deposit rises steeply with a longer dose of [Cu(iPr-amd)]2, to several layers", "625 to 650 °C": "unlimited growth, off the film's composition, with solid AlN favoured"}, "°C": [100, 150, 200, 250, 300, 350, 400], "Cu in a cycle": [0, 0, 1.1, 0.0079, 0, 0.0085, 0.15], "Al in a cycle": [0, 0, 1.3, 0, 0, 0, 0], "Cu from the precursor alone, with no sink for its carbon": [0, 0, 0, 0, 0.011, 0, 0], "Cu from the precursor alone, if its residues can form solids, and its carbon graphite, with no barrier": [0, 0, 0, 0, 0.011, 0, 0], "atoms from Al(N(CH3)2)3 alone, in one dose after a long exposure of the clean face": [0.0065, 0.3, -0.0098, 0, 0, 0, 0], "still_changing_in_the_last_cycle": "225 and 375 °C", "earlier_cycles_that_did_grow_where_the_last_doesn't,_if_ten_or_more": {"75 °C": 11, "225 °C": 14}, "where_the_layer_swings_from_cycle_to_cycle_so_that_the_last_ones'_mean_is_given": "200 °C", "C left in broken ligands by its first dose": [13, 13, 12, 12, 12, 9.6, 1.8], "at_175_°C_where_the_cycles_give_no_growth": {"left_on_each_nm2": {"CH2C(CH2)N*": 3.2, "N*": 2.1, "Al(N(CH3)2)3*": 1.3, "CH2CH*": 1.1}, "most_limiting_step": "N(CH3)2* → CH3NCH2* + H*, in the dose and purge of Al(N(CH3)2)3. Its barrier on the bare face is 0.96 eV. Made ten times faster both ways, it raises the growth a few cycles later from 0.06 to 0.16, the most of 12 tried that pile up no residue. Over the last 20 of 200 more cycles the mean growth is 0.31 with that haste, and 0.056 without."}}, "r²SCAN+rVV10": {"outcomes": {"50 to 150 °C": "no growth of CuAl2, with solid AlN favoured", "175 °C": "no growth of CuAl2, with solid C favoured", "200 °C": "no growth of CuAl2, with solid C favoured; the co-reactant by itself, from the clean face, goes on depositing its own metal", "225 °C": "no growth of CuAl2, with solid C favoured", "250 °C": "self-limited growth, off the film's composition, with solid C favoured", "275 to 475 °C": "no growth of CuAl2, with solid AlN favoured", "500 °C": "self-limited growth, off the film's composition, with solid AlN favoured", "525 to 600 °C": "self-limited growth, off the film's composition, with solid C favoured", "625 to 650 °C": "growth, off the film's composition, with solid C favoured; the deposit rises steeply with a longer dose of [Cu(iPr-amd)]2, to several layers"}, "°C": [100, 150, 200, 250, 300, 350, 400], "Cu in a cycle": [0, 0.0085, 0.0067, 0.76, 0.0055, 0, 0.011], "Al in a cycle": [0, 0, 0, 0.83, 0, 0, 0], "Cu from the precursor alone, with no sink for its carbon": [0, 0, 0, 0, 0, 0.021, 0], "Cu from the precursor alone, if its residues can form solids, and its carbon graphite, with no barrier": [0, 0, 0, 0, 0, 0.022, 0], "atoms from Al(N(CH3)2)3 alone, in one dose after a long exposure of the clean face": [0, 0.0071, 0.6, 0, 0, 0, 0], "atoms a nm² in a cycle with longer doses of Al(N(CH3)2)3": {"250 °C": {"times as long": [1, 10, 100], "Cu": [0.76, 0.92, 0.008], "Al": [0.83, 1.6, 0]}}, "still_changing_in_the_last_cycle": "175, 225 and 275 °C", "earlier_cycles_that_did_grow_where_the_last_doesn't,_if_ten_or_more": {"200 °C": 12, "225 °C": 16, "275 °C": 29}, "C left in broken ligands by its first dose": [14, 13, 13, 12, 12, 11, 7.9], "at_225_°C_where_the_cycles_give_no_growth": {"left_on_each_nm2": {"N*": 4.6, "CH2C(CH2)N*": 3.5, "Al(N(CH3)2)3*": 0.97, "CH2CH*": 0.5}, "most_limiting_step": "N(CH3)2* → CH3NCH2* + H*, in the dose and purge of Al(N(CH3)2)3. Its barrier on the bare face is 1.19 eV. Made ten times faster both ways, it raises the growth a few cycles later from 0.055 to 0.24, the most of 19 tried that pile up no residue. Over the last 20 of 200 more cycles the mean growth is 0.22 with that haste, and 0.023 without."}}, "optB88-vdW": {"°C": [100, 150, 200, 250, 300, 350, 400], "Cu in a cycle": [0.0053, 0.017, 0, 0, 0.0075, 0.29], "Al in a cycle": [-0.0051, 0, 0.017, 0, 0, 0, 0], "Cu from the precursor alone, with no sink for its carbon": [0, 0, 0, 0, 0.011, 0, 0], "Cu from the precursor alone, if its residues can form solids, and its carbon graphite, with no barrier": [0, 0, 0, 0, 0.011, 0, 0], "earlier_cycles_that_did_grow_where_the_last_doesn't,_if_ten_or_more": {"150 °C": 11, "175 °C": 17}, "where_the_layer_swings_from_cycle_to_cycle_so_that_the_last_ones'_mean_is_given": "200 °C", "C left in broken ligands by its first dose": [13, 13, 12, 12, 11, 9.1, 1.8], "at_375_°C_where_the_cycles_give_no_growth": {"left_on_each_nm2": {"N*": 12, "Cu*": 9.0, "CH2C(CH2)N*": 3.3, "CH*": 0.71}, "most_limiting_step": "CH2* + N* → CH2N*, in the dose and purge of H2. Its barrier on the bare face is 2.03 eV. Made ten times faster both ways, it raises the growth a few cycles later from 0.073 to 0.12, the most of 23 tried that pile up no residue. Over the last 20 of 200 more cycles the mean growth is 0.13 with that haste, and 0.074 without."}}, "RPBE": {"outcomes": {"50 to 75 °C": "no growth of CuAl2, with solid AlN favoured", "100 to 200 °C": "no growth of CuAl2, with solid C favoured", "225 to 400 °C": "no growth of CuAl2, with solid AlN favoured", "425 to 450 °C": "self-limited growth, off the film's composition, with solid AlN favoured", "475 to 525 °C": "self-limited growth, off the film's composition", "550 to 600 °C": "growth, off the film's composition, with solid AlN favoured; the deposit rises steeply with a longer dose of [Cu(iPr-amd)]2, to several layers", "625 to 650 °C": "unlimited growth, off the film's composition, with solid AlN favoured"}, "°C": [100, 150, 200, 250, 300, 350, 400], "Cu in a cycle": [0, 0.011, 0.019, 0, 0, 0, 0.013], "Al in a cycle": [-0.0069, -0.0081, -0.013, 0, 0, 0, 0], "Cu from the precursor alone, with no sink for its carbon": [0.0096, 0, 0, 0, 0.013, 0, 0], "Cu from the precursor alone, if its residues can form solids, and its carbon graphite, with no barrier": [0.0096, 0, 0, 0, 0.013, 0, 0], "still_changing_in_the_last_cycle": "50 to 75, 150 to 200 and 400 °C", "earlier_cycles_that_did_grow_where_the_last_doesn't,_if_ten_or_more": {"250 °C": 14}, "C left in broken ligands by its first dose": [12, 11, 10, 10, 9.8, 7.8, 1.6], "at_400_°C_where_the_cycles_give_no_growth": {"left_on_each_nm2": {"N*": 11, "Cu*": 2.5, "CH2C(CH2)N*": 2.5, "CH3CH(CH3)NC(CH3)N*": 0.94}, "most_limiting_step": "CH2CCH* → CH2C* + CH*, in the dose and purge of Al(N(CH3)2)3. Its barrier on the bare face is 1.73 eV. Made ten times faster both ways, it raises the growth a few cycles later from 0.011 to 0.028, the most of 29 tried that pile up no residue. Over the last 20 of 200 more cycles the mean growth is 0.15 with that haste, and 0.002 without."}}, "rev-vdW-DF2, if every adsorbate crowds every other": {"50 to 200 °C": "no growth of CuAl2, with solid AlN favoured", "225 °C": "no growth of CuAl2, with solid C favoured", "250 to 575 °C": "no growth of CuAl2, with solid AlN favoured", "600 to 650 °C": "no growth of CuAl2, with solid AlN favoured; the co-reactant by itself, from the clean face, goes on depositing its own metal"}}, "one_simulated_cycle": {"about": "Cycle 100 of rev-vdW-DF2's simulation at 400 °C, on each nm². Only the largest amounts are given.", "doses": [{"dose": "[Cu(iPr-amd)]2", "gases_given_off_less_taken_up": {"H2(g)": 0.52, "C2H2(g)": 0.2, "CH3CCH(g)": 0.13, "[Cu(iPr-amd)]2(g)": -0.076, "HCN(g)": 0.062}, "left_after_its_purge": {"N*": 11, "Cu*": 7.0, "CH2C(CH2)N*": 3.5, "CH*": 0.23, "CH2C(CH)N*": 0.17, "C*": 0.07}, "change_in_solids": {"Cu(s)": 0.15}}, {"dose": "Al(N(CH3)2)3", "gases_given_off_less_taken_up": {"H2(g)": 0.16, "HCN(g)": 0.046, "CH3CCH(g)": 0.029, "C2H2(g)": 0.0063}, "left_after_its_purge": {"N*": 11, "Cu*": 7.0, "CH2C(CH2)N*": 3.4, "CH*": 0.33, "CH2C(CH)N*": 0.26, "C*": 0.16}, "change_in_solids": {}}, {"dose": "H2", "gases_given_off_less_taken_up": {"HCN(g)": 0.19, "H2(g)": -0.081, "CH3CCH(g)": 0.0061}, "left_after_its_purge": {"N*": 11, "Cu*": 7.0, "CH2C(CH2)N*": 3.4, "CH*": 0.42, "CH2C(CH)N*": 0.18}, "change_in_solids": {}}]}, "simulated_window_up_to_400_°C": {"rev-vdW-DF2": "none", "r²SCAN+rVV10": "none", "optB88-vdW": "none", "RPBE": "none", "agreement": "No functional has one.", "rev-vdW-DF2, if every adsorbate crowds every other": "none", "self-limited growth, without the window's other conditions": {"rev-vdW-DF2": "200 and 400 °C", "r²SCAN+rVV10": "250 °C", "optB88-vdW": "400 °C", "RPBE": "none"}}}